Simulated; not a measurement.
{"formula": "Sc4C3", "space_group": "I-43d", "property": "Seebeck coefficient against doping and temperature", "of": {"carriers": "electrons"}, "method": {"name": "Boltzmann equation at a constant relaxation time, on HSE06's bands with spin–orbit coupling, as our own script fitted them to its levels and r²SCAN's", "program": "The DFT code and BoltzTraP2 26.3.1", "known_error": "In our tests on 16 doped crystals with gaps under 1 eV in r²SCAN, it missed 66 measured coefficients by 20 μV/K in the median, and nine in ten by under 70."}, "notes": ["BoltzTraP2 interpolated the bands from 87 k-points that symmetry leaves distinct, and misses further points near the edges by about 2 meV.", "Each mass is that of one parabolic band with as many electrons and the same conductivity or Seebeck coefficient. Those are of the electrons alone, and count the undoped crystal's own among them.", "While one sign of carrier conducts, the coefficient depends on how the relaxation time changes with energy, and not on its length. The second set of values has scattering in proportion to the density of states, which in doped crystals missed measurements by more, nearly always falling short, and sometimes had the wrong sign.", "Doping only moves the Fermi level in the static crystal's bands, which is crude at 10²¹ per cm³. Phonon drag and polarons are left out, and whether the crystal can be so doped or so heated isn't calculated.", "The remaining notes are on the crystal's structure and ground state.", "In an intermetallic compound, boride, carbide or silicide of a transition metal, the gap in r²SCAN can be too wide as well as too narrow."], "caution": "Some of these results are doubtful; see the notes after them.", "values": {"net_doping_per_cm3": [1e+18, 1e+19, 1e+20, 1e+21], "seebeck_coefficient_microvolt_per_K": {"300 K": [-487, -293, -128, -56], "600 K": [-619, -423, -239, -123], "900 K": [-514, -529, -340, -185]}, "seebeck_coefficient_with_scattering_by_density_of_states_microvolt_per_K": {"300 K": [-415, -222, -61, 30], "600 K": [-526, -329, -142, 1], "900 K": [-67, -404, -220, -50]}, "conductivity_over_relaxation_time_1e18_per_ohm_m_s": {"300 K": [0.07, 0.69, 5.7, 28], "600 K": [0.043, 0.43, 3.8, 23], "900 K": [0.03, 0.25, 2.4, 17]}, "undoped_seebeck_coefficient_microvolt_per_K": {"600 K": 424, "900 K": 401}, "undoped_seebeck_coefficient_with_scattering_by_density_of_states_microvolt_per_K": {"600 K": 741, "900 K": 560}, "undoped_conductivity_over_relaxation_time_1e18_per_ohm_m_s": {"600 K": 0.00047, "900 K": 0.026}, "undoped_carriers_of_each_sign_per_cm3": {"600 K": 2900000000000000.0, "900 K": 2e+17}, "fermi_level_above_the_conduction_band_bottom_eV": {"300 K": [-0.08, -0.02, 0.06, 0.21], "600 K": [-0.24, -0.12, 0.0, 0.16], "900 K": [-0.45, -0.28, -0.09, 0.1]}, "conductivity_mass_in_electron_masses": {"300 K": [0.4, 0.41, 0.49, 1.0], "600 K": [0.65, 0.66, 0.73, 1.2], "900 K": [1.1, 1.1, 1.2, 1.6]}, "seebeck_mass_in_electron_masses": {"300 K": [0.95, 0.96, 1.1, 1.9], "600 K": [1.3, 1.3, 1.4, 2.3], "900 K": [2.1, 2.1, 2.2, 2.8]}, "highest_power_factor_over_relaxation_time_1e10_W_per_m_K2_s": {"300 K": 9.4, "600 K": 34, "900 K": 60}, "doping_at_that_power_factor_per_cm3": {"300 K": 8e+19, "600 K": 1e+21, "900 K": 1e+21}, "seebeck_coefficient_at_that_power_factor_microvolt_per_K": {"300 K": -141, "600 K": -123, "900 K": -185}, "gap_of_these_bands_eV": 1.01}, "structure": {"cell": {"a": 7.203}, "sites": [["Sc", "16c", 0.0491, 0.0491, 0.0491], ["C", "12a", 0.375, 0, 0.25]], "relaxed_in": "r²SCAN", "starting_structure": "a calculated one from the Materials Project"}, "ground_state": {"method": "r²SCAN", "program": "dft", "energy_above_hull_meV_per_atom": 0, "magnetic_order": "none"}, "notes_on_the_results": {"notes": ["The bands are r²SCAN's, corrected by a fit to HSE06's own levels at 34 k-points. Near the edges the fit misses a point that is left out of it by about 2 meV, on average.", "The bands have a gap of 1.01 eV, against a gap of 0.58 eV in r²SCAN with spin–orbit coupling.", "Within 0.3 eV of their bottom, the conduction bands have minima at Γ (one valley, shared by 2 bands), at a point near k = (0.83, 0.15, 0.15) (8 valleys, 0.26 eV higher) and at a point near k = (0.67, 0, 0) (6 valleys, with one spin, 0.28 eV higher). Here k is in the reciprocal axes of the conventional cell. Valleys with a barrier of under 15 meV between them count as one. Where the coupling parts the spins, a valley that is named for a point may lie beside it.", "The undoped crystal's own electrons and holes change the coefficient by 10 μV/K or more up to 10¹⁸ per cm³ at 900 K, and the second set's often at heavier doping and lower temperature too. Those values hang on the gap, and on giving electrons and holes the same relaxation time.", "The undoped values hang on the gap, and the coefficient above all on the assumption that electrons and holes have the same relaxation time. At 600 K they hold only for a perfect crystal, since a real one's defects can outnumber so few carriers. At 600 K the coefficient can be tens of μV/K off, since the sums count no state over 18 kT from the Fermi level. At 300 K the gap is too wide for the sums to give them.", "The highest power factor is sought among the dopings of 10¹⁷ to 10²¹ per cm³ that give the coefficient the carriers' own sign, and leave the Fermi level within 0.5 eV of the gap. At 600 and 900 K it is still rising at one of those limits."]}, "run_times": {"this_property": ["r²SCAN+SOC single point with band energies, 6 runs (14 atoms, 5×5×5 k-mesh): from 9 s (bands at 4 k-points) to 36 s (bands at 27 k-points) on 16 vCPUs, summing to 2.3 min.", "Gaussian-process model of a hybrid's correction to the bands, 3 runs: 1 to 2 s each on 4 vCPUs (Intel Xeon), summing to 4 s.", "HSE06+SOC single point with band energies, 2 runs (14 atoms, 3×3×3 k-mesh, light settings): 4.6 min (bands at 12 k-points) and 8.2 min (bands at 18 k-points) on 16 vCPUs (AMD EPYC).", "BoltzTraP2, band interpolation and Boltzmann transport (14 atoms, 18 bands, 87 irreducible k-points): 9 s on 4 vCPUs (Intel Xeon).", "BoltzTraP2, band interpolation and search for valleys (14 atoms, 18 bands, 87 irreducible k-points): 12 s on 4 vCPUs (Intel Xeon).", "Together these used 4.0 vCPU-hours."]}}